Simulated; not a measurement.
{"film": "amorphous In–Ga–Zn oxide (In:Ga:Zn = 1:4:1)", "defect": "an oxygen vacancy", "method": "Plane-wave PAW DFT in VASP 6.6.1, with the potentials In_d, Ga_d_GW, Zn, O and H, at 450 eV, in a periodic amorphous cell of about 72 metal atoms, made self-consistent at the one k-point (¼, ¼, ¼). Each run begins with a rough one in PBEsol, which in a charged cell gives a BRMIX warning, as it starts from neutral atoms. Every run is a single point at a structure that r²SCAN relaxed in our DFT code, in a cell that a learned potential had quenched. A defect's structure is a minimum from a search about one site. It needn't be the lowest there, nor its charge the stable one. The cell has one defect for about 100 O, and a uniform background cancels any charge. Its O are matched to the perfect film's by the least movement, which also names any vacant site, and a distance from the defect is from the nearest of that site and its H. r²SCAN and LAK are meta-GGAs, and HSE06 is a screened hybrid. A shift is a core electron's binding energy, as XPS sees it, less its element's mean in the perfect cell. An initial-state shift has no hole, and is that of the depth of r²SCAN's 1s level, for the metals too. A shift with the hole comes from the cost in total energy of taking an electron from one atom's O 1s, In 3d, Ga 2p or Zn 2p shell and out of the cell, while the valence electrons relax, without spin, and the atoms and the other core electrons are held. That cost less the 1s level's depth is set against its mean over eight O, or two atoms of that metal, drawn at random from the perfect cell, and the difference is added to the initial-state shift. A defect's cell is aligned with the perfect one on the levels of the half of the atoms that lie furthest from the defect. The atoms described are any hydroxyl's O, the nearest metal to any H on metal and, where electrons are trapped, the nearby metal or pair of metals whose spheres gain most s electrons in r²SCAN. Beside an H, those must also match the metals that hold the electrons in our DFT code. If that leaves no O or no metal, the most changed one is added, which is that within 4 Å whose 1s level the defect moves most, up or down. In, Ga and Zn count as bonded to O within 2.65, 2.35 and 2.5 Å, and to H within 2.45, 2.2 and 2.25, and H to O within 1.3.", "film's_making": "The film is modelled by 8 cubic, periodic and stoichiometric cells of 174 atoms, with no surface and no hydrogen of their own. A learned potential cooled each from a melt, at 10 K/ps from 1,900 to 700 K, at no pressure. r²SCAN relaxed the cells to zero pressure, though a cube keeps a shear stress of about 1 GPa, and aged them: it put a vacancy (neutral, and +2) or a proton at each O, or a hydride beside each metal atom, relaxed, undid that and relaxed again, and kept any form that was over 0.04 eV lower with no O–O or metal–metal bond. A wider search can still find lower ones. A sputtered or ALD film isn't made so, and its structure may differ.", "known_errors": "An initial-state shift can have the wrong sign beside a defect: in our first 450 or so defects, r²SCAN's hole added 0.4 to 1.0 eV at a hydroxyl, and took 0.3 to 1.0 eV from a metal with trapped electrons, 0.2 ± 0.1 from a hydride's metal and 0.1 ± 0.2 from an O beside a vacancy. Beside a charged defect that was alone, with no free carriers, the shifts would be roughly 0.2 eV higher for each positive charge and lower for each negative one, which can be 100% of them, and that isn't added. The few drawn atoms leave the zero of the shifts with a hole unsure by about 0.04 eV, or 8% of a shift of 0.5 eV. In five defects' cells, a cutoff of 600 eV or four k-points moved r²SCAN's shifts by at most 0.01 eV, or 2% of their mean size. Between gases, such shifts were within about 5% of those of PySCF with all electrons, though each metal had only two or three gases. No larger cell was tried, and no second code has repeated a film.", "lab_check": "Against hydroxyls' measured O 1s shifts in eight crystalline hydroxides and oxyhydroxides, r²SCAN's were 14% (0.16 eV) off on average, mostly too small, which passes our bar of 25%. LAK's and HSE06's were 12% off. In amorphous InGaZnO₄, ZnGa₂O₄ and ZnAl₂O₄, seven separations of O 1s from a metal's line, less the same in that metal's own oxide, were 92% (0.23 eV) off in r²SCAN, which misses that bar, though the sources themselves scatter by 0.1 to 0.3 eV. The shifts of metal–metal bonds in GaSe and InSe had the right sign and were 33% too small, but are too few for a test. No shift at a vacancy or a hydride was checked.", "series": "XPS shifts: oxygen vacancies in amorphous In–Ga–Zn oxide (In:Ga:Zn = 1:4:1)", "cell": {"name": "cell 8, site 73", "atoms_with_no_defect": "In12 Ga48 Zn12 O102", "side_Å": 12.8, "film's_density_g/cm³": 5.53}, "charge": "0", "metals_about_the_vacant_site_in_the_perfect_film": "InGa2", "atoms_within_4_Å_of_the_defect_or_described_below,_by_their_numbers_in_this_cell,_xyz_in_Å": "the vacant site: 0.00 0.00 0.00; Ga 43: -1.31 -0.18 0.26; In 8: 1.06 -0.45 -1.57; Ga 32: 1.36 1.06 1.04; O 79: 1.42 1.96 -0.64; O 114: 2.44 -0.42 0.57; O 128: -1.94 0.96 1.71; O 115: 0.76 0.45 2.64; O 138: -2.58 0.50 -0.95; O 100: -2.06 -1.97 0.08; O 163: -0.69 -0.92 -2.78; Zn 65: 1.82 -2.09 1.80; Ga 35: -1.89 0.45 -2.73; O 151: 0.12 -2.94 1.71; O 80: 2.09 -2.30 -1.52; Ga 50: -0.89 -3.42 0.30; O 167: -0.97 2.02 -2.77; In 4: -0.08 3.34 -1.28; O 139: 2.25 0.57 -2.94; O 97: -1.88 3.29 -0.15; O 131: 2.64 2.32 1.51; Ga 15: -2.91 2.38 1.08; In 3: -1.16 0.81 3.69; O 156: -0.29 -3.70 -1.43; O 78: -1.70 -1.22 3.41", "atoms": [{"line": "O 1s of atom 79", "is": "the most changed O within 4 Å", "neighbours_(and_how_many_O_each_metal_has)": "Ga at 1.90 Å (4 O), Ga at 1.99 Å (5 O), In at 2.14 Å (6 O), In at 2.60 Å (5 O)", "from_the_defect_Å": 2.51, "in_the_perfect_film": "Ga at 1.91 Å (5 O), Ga at 1.97 Å (5 O), In at 2.12 Å (6 O)", "moved_from_there_Å": 0.14, "initial-state_shift_in_r²SCAN_eV": 0.33, "of_which_the_change_from_the_perfect_film_eV": 0.55, "shift_with_the_hole_eV": {"r²SCAN": -0.05, "LAK": -0.06, "HSE06": -0.04}}, {"line": "Ga 2p of atom 43", "is": "a metal with a share of the trapped electrons", "neighbours": "O at 1.88, 1.95 and 1.95 Å; nearest metal In at 3.01 Å", "from_the_defect_Å": 1.35, "in_the_perfect_film": "O at 1.81, 1.86, 1.87 and 1.88 Å; nearest metal Ga at 3.01 Å", "moved_from_there_Å": 0.5, "s_electrons_gained_in_r²SCAN": 0.12, "initial-state_shift_in_r²SCAN_eV": 0.16, "of_which_the_change_from_the_perfect_film_eV": 0.07, "shift_with_the_hole_eV": {"r²SCAN": -0.44, "LAK": -0.44, "HSE06": -0.44}}, {"line": "In 3d of atom 8", "is": "a metal with a share of the trapped electrons", "neighbours": "O at 2.08, 2.12, 2.18, 2.54 and 2.60 Å; nearest metal Ga at 3.01 Å", "from_the_defect_Å": 1.94, "in_the_perfect_film": "O at 2.04, 2.09, 2.12 and 2.14 Å; nearest metal Ga at 3.08 Å", "moved_from_there_Å": 0.18, "s_electrons_gained_in_r²SCAN": 0.05, "initial-state_shift_in_r²SCAN_eV": 0.37, "of_which_the_change_from_the_perfect_film_eV": 0.22, "shift_with_the_hole_eV": {"r²SCAN": -0.16, "LAK": -0.14, "HSE06": -0.19}}], "other_atoms_within_4_Å": {"columns": "the atom (and its neighbours), its distance from the defect in Å, its initial-state shift in r²SCAN, and the change in that from the perfect film, in eV", "rows": ["Ga 32 (4 O, was 5 O) 2.02 0.17 0.69", "O 114 (InGa2Zn, was Ga2Zn) 2.54 0.37 0.39", "O 128 (InGa2) 2.76 0.07 -0.19", "O 115 (InGa2) 2.78 0.19 0.37", "O 138 (Ga3) 2.80 -0.40 -0.19", "O 100 (Ga3) 2.85 0.23 -0.17", "O 163 (InGaZn) 3.00 -0.22 -0.04", "Zn 65 (4 O) 3.30 0.21 0.12", "Ga 35 (4 O) 3.35 -0.19 -0.04", "O 151 (InGaZn) 3.40 -0.55 0.06", "O 80 (InGa2) 3.46 -0.20 -0.07", "Ga 50 (4 O) 3.55 -0.09 -0.05", "O 167 (InGa2) 3.57 -0.10 -0.06", "In 4 (6 O) 3.58 -0.24 0.02", "O 139 (InGaZn) 3.74 -0.57 -0.07", "O 97 (InGa2) 3.80 -0.25 -0.01", "O 131 (Ga3) 3.82 -0.49 0.27", "Ga 15 (4 O) 3.91 -0.08 -0.05", "In 3 (6 O) 3.95 -0.12 -0.01", "O 156 (Ga2Zn) 3.98 0.01 -0.03", "O 78 (In2Ga) 4.00 -0.10 -0.12"]}, "initial-state_shifts_in_r²SCAN_of_the_cell's_101_O": {"mean_change_from_the_perfect_film_of_the_15_within_4_Å_eV": 0.05, "greatest_eV": {"here": 0.77, "at_the_same_sites_in_the_perfect_film": 0.79}, "number_over_+0.8_eV": {"here": 0, "at_the_same_sites_in_the_perfect_film": 0}}, "mean_seconds_for_one_hole_on_16_vCPUs,_with_the_last_two_starting_from_r²SCAN's_orbitals": {"the start in PBEsol": 302, "r²SCAN": 471, "LAK": 478, "HSE06": 2907}, "run_times": ["r²SCAN ground state, with core levels and field gradients, in VASP, 2 runs (173 to 174 atoms): 799 to 921 s each on 16 vCPUs (AMD EPYC).", "single points with a core hole in r²SCAN, then LAK, then HSE06, in VASP, 3 runs (173 atoms): 3,195 to 5,502 s each on 16 vCPUs (AMD EPYC, Intel Xeon).", "LAK ground state, with core levels and field gradients, in VASP (173 atoms): 886 s on 16 vCPUs (AMD EPYC).", "HSE06 ground state, with core levels and field gradients, in VASP (173 atoms): 3,228 s on 16 vCPUs (Intel Xeon)."]}